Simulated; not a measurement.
{"formula": "MnAu4Al2", "space_group": "I4/mmm", "property": "plasma frequency and Fermi velocity", "method": {"name": "r²SCAN", "program": "The DFT code and BoltzTraP2 26.3.1", "known_error": "In our tests on 28 metals, its plasma frequencies missed the measured ones by 13% in the median and were mostly too high, most of all in the magnets Fe and FeSn, at 1.7 and 2.6 times the measured."}, "notes": ["BoltzTraP2 interpolated the bands from 567 irreducible k-points. The sums over the Fermi surface are at 300 K, without spin–orbit coupling. The plasma frequency is Drude's, unscreened. All electrons are taken to have one mean free path λ, which isn't calculated. Correlations that make electrons heavier are left out.", "These are the figures of the magnetic order that is given, and can change much with that order.", "The remaining notes are on the crystal's structure and ground state.", "r²SCAN can give a metal moments that are too large, or that the real one lacks, and can choose the wrong order."], "values": {"plasma_frequency_eV": 5.97, "rms_fermi_velocity_1e5_m_per_s": 8.93, "resistivity_times_mean_free_path_1e-16_ohm_m2": 12.9, "lowest_plasma_frequency_eV": 5.78, "highest_plasma_frequency_eV": 6.33, "resistivity_times_mean_free_path_along_best_axis_1e-16_ohm_m2": 11.3, "resistivity_times_mean_free_path_along_worst_axis_1e-16_ohm_m2": 13.9}, "structure": {"cell": {"a": 6.269, "c": 6.197}, "sites": [["Mn", "2a", 0, 0, 0], ["Au", "8f", 0.25, 0.25, 0.25], ["Al", "4c", 0, 0.5, 0]], "relaxed_in": "r²SCAN", "starting_structure": "a calculated one from the Alexandria database"}, "ground_state": {"method": "r²SCAN", "program": "dft", "energy_above_hull_meV_per_atom": 51, "magnetic_order": "antiferromagnetic"}, "notes_on_the_results": {"notes": ["The plasma frequency is 5.78 eV in the ab plane and 6.33 along c, with a root mean square of 5.97. On their own k-mesh, these sums have 0.30 states per eV and atom at the Fermi level.", "The resistivity times λ is 13.9 × 10⁻¹⁶ Ω m² in the ab plane and 11.3 along c, with a harmonic mean of 12.9."]}, "run_times": {"this_property": ["r²SCAN single point with band energies, 8 runs (14 atoms, 360 k-points, spin-polarised): from 16 s (bands at 42 k-points) to 53 s (bands at 320 k-points) on 16 vCPUs (AMD EPYC), summing to 4.3 min.", "BoltzTraP2, band interpolation and Boltzmann transport, 4 runs (14 atoms, 16 bands): from 16 s (100 irreducible k-points) to 20 s (567 irreducible k-points) on 4 vCPUs (AMD EPYC), summing to 72 s.", "Together these used 74 vCPU-minutes."]}}